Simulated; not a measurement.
{"formula": "LaPdPt2Al2", "space_group": "P-3m1", "property": "optical response and colour of a metal", "method": {"name": "r²SCAN", "program": "dft", "known_error": "In our tests on 21 metals, its reflectance near 633 nm missed the measured one by 4 percentage points in the median, but by 19 to 28 in copper, TiN and AuAl₂, and in an earlier test by 38 in VN."}, "notes": ["The spectrum is that of independent particles, without local fields or spin–orbit coupling. The free electrons' damping isn't calculated, but taken as 0.1 eV. The transitions between bands are smeared by 0.1 eV, and their lifetimes, which would smooth peaks and dips, are left out.", "A reflectance is a flat surface's at normal incidence, and the colour is that of its mirror reflection in daylight. They and ε are means over polarisations. The film is free-standing and has that mean ε, and the sunlight is AM1.5G. The sphere is far smaller than the wavelength, and a value for a range is a mean over photon energy.", "r²SCAN misplaces the f levels of La, so the transitions from or to them are unreliable.", "The lowest plasmon is taken as the first energy at which ε₁ rises through zero with an ε₂ under 2, or under 5 if that zero is sharp. The strongest peak of energy loss can lie far higher. Over 8 eV ε₁ often grazes zero, so the plasmon can be many eV wide, and another zero could have counted. Its energy hasn't been tested against measurement."], "structure": {"cell": {"a": 4.299, "c": 7.03}, "sites": [["La", "1a", 0, 0, 0], ["Pd", "1b", 0, 0, 0.5], ["Pt", "2d", "1/3", "2/3", 0.2821], ["Al", "2d", "1/3", "2/3", 0.6478]], "relaxed_in": "r²SCAN", "starting_structure": "a calculated one from the Alexandria database"}, "values": {"unscreened_plasma_energy_of_free_electrons_eV": 5.08, "least_unscreened_plasma_energy_over_polarisations_eV": 3.71, "polarisation_of_plasmon_and_onset": "across c", "lowest_plasmon_eV": 12.91, "interband_onset_eV": null, "reflectance_percent": {"450 nm": 52, "550 nm": 63, "633 nm": 63, "650 nm": 63}, "permittivity_at_633_nm": {"ε1": -5.3, "ε2": 20}, "interband_ε2": {"0.5 eV": 61, "0.75 eV": 40, "1 eV": 37, "1.25 eV": 28, "1.5 eV": 25, "2 eV": 20, "3 eV": 8.2, "5 eV": 7.5}, "plasmonic_quality_−ε1/ε2_at_633_nm": 0.26, "colour_CIELAB": {"L*": 83, "a*": -3, "b*": 9, "C*": 9}, "sunlight_absorbed_by_an_opaque_piece_percent": 35, "daylight_through_a_10_nm_film_percent": 26, "width_of_hyperbolic_range_eV": 0.0, "absorption_of_a_small_sphere_in_water_um2_per_um3": {"400 to 700 nm": 23, "700 to 1350 nm": 4.3}, "mean_interband_ε2_from_800_to_2500_nm": 36}, "ground_state": {"method": "r²SCAN", "program": "dft", "energy_above_hull_meV_per_atom": 0, "magnetic_order": "none"}, "notes_on_the_results": {"notes": ["The free electrons' plasma energy is 5.08 eV (5.6 across c and 3.7 along c). The plasmon is given for light polarised across c, where the crystal conducts best. That polarisation's ε₁ first rises through zero at 4.26 eV, but with an ε₂ of 6.7 that is too damped to count as a plasmon. The lowest zero that is sharp, or has little loss, is the plasmon at 12.91 eV.", "Up to 8 eV, the mean ε₂ of the transitions between bands has a local peak of 7.6 at 5.1 eV. For light polarised across c, the ε₂ of the transitions between bands is already over 1 at 0.3 eV, the lowest energy that is looked at, so no onset is given. A clear window, in which it stays under 1 just above the plasmon, is looked for only where the plasmon lies under 5 eV.", "At 633 nm, by axis, ε is −8.9 + 14i across c and 2.1 + 34i along c. Depending on the polarisation, it reflects 64% across c and 61% along c, a contrast of 3 points.", "The absorption of a small sphere of it in water has no strong, clear peak between 0.5 and 5 eV, but rises to 58 μm² per μm³ by 5 eV. The sphere's plasmon needs ε₁ near −3.5 and a small ε₂.", "From 5.86 eV to 7.02 eV, ε₁ is negative for one polarisation and positive for another, and that is the widest of several such stretches. But to count as hyperbolic it has to be larger in size than ε₂ in both, and no such range is 0.05 eV wide. Within that stretch it comes nearest at 6.48 eV, where ε is −0.79 + 3.9i across c and 0.89 + 4.5i along c."]}, "run_times": {"this_property": ["r²SCAN single point with independent-particle optics (6 atoms, 600 k-points, 61 empty bands): 45 min on 4 vCPUs (AMD EPYC)."]}}